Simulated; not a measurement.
{"formula": "Li4Mo5O17", "space_group": "P-1", "property": "orbital make-up of the electronic states", "method": {"name": "r²SCAN, with Löwdin's projections of the states", "program": "our DFT code", "known_error": "In our tests on 61 crystals, our DFT code and VASP agreed within 0.05 eV on a centre and 1 point on a share nine times in ten, but another choice of orbitals often changes a share by 10 to 60% of itself, and typically moves a centre by 0.1 eV, or by 0.3 for an early metal's d and 0.7 for a metal's p."}, "notes": ["Our DFT code projects the states on free atoms' orbitals, made orthogonal by Löwdin's method, and our own script averages over energy, so counts and shares are approximate.", "A shell's centre is the mean energy of the middle 80% of its filled states, over all its element's atoms, and its marks are the means around their 10% and 90% points. Its count includes its share of the bonds, so a formally empty shell has one too.", "What a shell has below the lowest energy that is counted, as in the 2s bands of N, O and F, is left out, so its count can be short.", "Energies are from the valence-band top, and states are counted down to −12 eV. A shell may have gaps between its marks, so its centre is a mean and needn't be a level. Weight in a distant band can pull a mark far out, and the centre too.", "The shares of the highest filled and the lowest empty state are means over any states that are degenerate with them. Those within 0.3 eV can differ, since a flatter band nearby can outweigh that state.", "The rest of the states lies in shells that aren't named, such as most elements' outer s, or in no orbital, as between the atoms. Most metals' empty p shells aren't projected on, so their neighbours' counts and shares take in part of that weight.", "The remaining notes are on the crystal's structure and ground state.", "In a wide-gap oxide of Ti, V, Nb, Ta, Mo or W, the gap in r²SCAN is typically 0 to 15% below the measured edge of absorption, by our tests."], "structure": {"cell": {"a": 6.814, "b": 9.474, "c": 10.816, "alpha": 73.41, "beta": 88.6, "gamma": 68.86}, "sites": [["Li", "2i", 0.0252, 0.2274, 0.0475], ["Li", "2i", 0.1932, 0.5969, 0.3121], ["Li", "2i", 0.1996, 0.717, 0.5663], ["Li", "2i", 0.2526, 0.0548, 0.3575], ["Mo", "2i", 0.1491, 0.0591, 0.6638], ["Mo", "2i", 0.2569, 0.4593, 0.8519], ["Mo", "2i", 0.3593, 0.8804, 0.0255], ["Mo", "2i", 0.3878, 0.3053, 0.6093], ["Mo", "2i", 0.4764, 0.2917, 0.2035], ["O", "2i", 0.0425, 0.4139, 0.9029], ["O", "2i", 0.055, -0.0021, 0.2727], ["O", "2i", 0.0871, 0.1185, 0.4959], ["O", "2i", 0.099, 0.2455, 0.6928], ["O", "2i", 0.1368, 0.8402, 0.0619], ["O", "2i", 0.2086, 0.6496, 0.8656], ["O", "2i", 0.2322, 0.4991, 0.6735], ["O", "2i", 0.247, 0.4004, 0.4606], ["O", "2i", 0.2516, 0.2519, 0.2371], ["O", "2i", 0.3082, 0.0715, 0.0352], ["O", "2i", 0.3408, 0.918, 0.8429], ["O", "2i", 0.3418, 0.8282, 0.6508], ["O", "2i", 0.3679, 0.6745, 0.4149], ["O", "2i", 0.4173, 0.4865, 0.2079], ["O", "2i", 0.4462, 0.3367, 0.0119], ["O", "2i", 0.4557, 0.097, 0.6265], ["O", "2i", 0.458, 0.246, 0.8229]], "relaxed_in": "r²SCAN", "starting_structure": "a calculated one from the Materials Project"}, "values": {"filled_shells": {"Mo 4d": {"electrons_per_atom": 3.4, "centre_eV": -3.74, "lower_mark_eV": -5.2, "upper_mark_eV": -2.2}, "O 2p": {"electrons_per_atom": 4.8, "centre_eV": -2.04, "lower_mark_eV": -4.5, "upper_mark_eV": -0.4}}, "shares_within_0.3_eV_of_the_valence_band_top_percent": {"O 2p": 97, "Mo 4d": 1, "the rest": 1}, "shares_within_0.3_eV_of_the_conduction_band_bottom_percent": {"Mo 4d": 64, "O 2p": 31, "the rest": 5}, "shares_of_the_highest_filled_state_percent": {"O 2p": 98, "Mo 4d": 1, "the rest": 1}, "shares_of_the_lowest_empty_state_percent": {"Mo 4d": 65, "O 2p": 31, "the rest": 4}}, "ground_state": {"method": "r²SCAN", "program": "our DFT code", "energy_above_hull_meV_per_atom": 2, "magnetic_order": "none"}, "run_times": {"this_property": ["Our DFT code, r²SCAN single point with density of states (52 atoms, 36 k-points, 378-point k-mesh for the density of states): 5.4 min on 16 vCPUs (AMD EPYC)."]}}